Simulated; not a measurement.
{"formula": "NbCrFe", "space_group": "Imma", "property": "magnetocrystalline anisotropy and orbital moments", "method": {"name": "r²SCAN with spin–orbit coupling, in the projected form, by second variation, summed by tetrahedra, without the spins' canting", "program": "dft", "known_error": "On 20 ferromagnetic metals in our tests, given their measured structures and orders, it had the measured easy direction for 16 and the anisotropy constant within a factor of two for 10, but another order can reverse its sign. r²SCAN has no unique form for spins that can tilt. On 60 random magnets with small cells, in the DFT code but with smearing, older PAW data and coarser k-meshes, the spin–orbit part in its multicollinear form, which we trust less, differed from the projected form's by a median of 21%, and had the other sign for 6."}, "notes": ["The anisotropy is for 0 K, and includes the dipolar energy. We haven't tested the orbital moments against measurements.", "The remaining notes are on the crystal's structure and ground state.", "r²SCAN puts the magnetic metals Cr, Fe and Co too low in energy beside many of their compounds, so one that has been made can seem unstable, most of all where that element is among its competing phases.", "r²SCAN can give a metal moments that are too large, or that the real one lacks, and can choose the wrong order."], "caution": "The crystal's structure or ground state is in some doubt; see the notes after the results.", "values": {"anisotropy_constant_MJ_per_m3": 0.46, "anisotropy_energy_meV_per_magnetic_atom": 0.079, "easy_axis": "[203]", "hard_axis": "[1 0 −0.31]", "direction_is_clear_of_the_k_point_error": true, "orbital_moments_μB": {"spins along [203]": {"Nb": 0.003, "Cr": -0.022, "Fe": 0.042}, "spins along b": {"Nb": 0.001, "Cr": -0.011, "Fe": 0.042}}}, "structure": {"cell": {"a": 4.797, "b": 4.864, "c": 7.037}, "sites": [["Nb", "4e", 0, 0.25, 0.6237], ["Cr", "4c", 0.25, 0.25, 0.25], ["Fe", "4a", 0, 0, 0]], "relaxed_in": "r²SCAN", "starting_structure": "a calculated one from the Alexandria database"}, "ground_state": {"method": "r²SCAN", "program": "dft", "energy_above_hull_meV_per_atom": 108, "magnetic_order": "antiferromagnetic"}, "notes_on_the_results": {"notes": ["In the calculated order, spins are parallel out to 2.45 Å, and opposed in all of the Cr–Fe pairs at 4.19 Å and in none at 4.22 Å. The real crystal's pattern can be another.", "Spin–orbit coupling is added to the collinear state by second variation. In r²SCAN the spin moments within atomic spheres are Nb ±0.04; Cr ±1.22 and 0.00; Fe ±2.35 μB. The magnetic atoms are taken to be those of Cr and Fe.", "The easiest direction is [203]. Spins along b cost 0.079 meV per magnetic atom more, and along [1 0 −0.31], the hardest, 0.178. The barrier between the first two is K = 0.46 MJ/m³, to within about 0.04 from the k-points and how they are summed. The order has less symmetry than the crystal, and this is for the domain whose spins are reversed by the shortest step along [1 1 −1] and kept by that along [111].", "In meV per magnetic atom, the energy along b less that along [203] is made of +0.109 from spin–orbit coupling in second variation with smearing, −0.013 from removing the smearing and −0.018 from the dipolar fields between the atoms (without a sample's shape). Half the change in each element's spin–orbit energy is Nb +0.008, Cr −0.009, Fe +0.110. That splits what two elements cause together equally between them, and would add up to the first part if second order were exact.", "Orbital moments are means over a site's atoms, projected on orthogonalised (Löwdin) atomic orbitals, in second variation, and positive where parallel to the atom's spin.", "The dipolar part is summed over the spin density of the run without spin–orbit coupling. It leaves out each atom's field on itself, taking an atom to be all the points that lie nearest to it.", "In its projected form, r²SCAN sees the spin density only along the direction that is being tested, so a tilt of the spins away from that direction has no exchange field. Symmetry lets the spins cant when they lie along some of these directions. The projected form leaves out the energy of that canting, which can exceed the whole anisotropy, and reverse its sign.", "The finest k-mesh has 2,048 points. The directions' energies are summed on it by tetrahedra, which have no smearing but converge more slowly with the k-mesh. The density, the spin and orbital moments and the elements' shares have a Gaussian smearing of 0.1 eV. The PAW data and the cutoff, of 561 eV, are the defaults of the DFT code.", "The remaining notes are on the crystal's structure and ground state.", "Another structure of this formula, one from the Materials Project in space group Amm2, lies 7 meV per atom below the crystal.", "In its magnetic order, a distortion strains the crystal by up to 1.5%, which is averaged out in the structure that is given."]}, "run_times": {"this_property": ["r²SCAN single point (12 atoms, 256 k-points, spin-polarised): 69 s on 8 vCPUs (Intel Xeon).", "NumPy and SciPy, dipolar sum over the spin density: 9 s on 8 vCPUs (Intel Xeon).", "r²SCAN single point with force-theorem magnetic anisotropy, continued from the converged state (12 atoms, 256 k-points, 2,048-point k-mesh for the non-self-consistent bands, spin-polarised): 11 min on 8 vCPUs (Intel Xeon).", "Together these used 97 vCPU-minutes."]}}